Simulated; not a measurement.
{"formula": "Ca2La3Sb3O14", "space_group": "R-3m", "property": "band gap under pressure", "method": {"name": "r²SCAN, from cells of slightly less and more volume with the shape and atoms relaxed, at 0 K", "program": "dft", "known_error": "In our tests of r²SCAN on nine mostly stiff crystals without moments, the gap's dE/d ln V was on average 1.0 eV from the measured one and its dE/dP 7 meV per GPa, though a soft crystal's error per GPa can be many times that."}, "notes": ["The slopes leave out spin–orbit coupling, which can change them.", "The remaining notes are on the crystal's structure and ground state.", "The gap in r²SCAN is typically 20 to 30% too narrow, by our tests."], "caution": "Some of these results are doubtful; see the notes after them.", "structure": {"cell": {"a": 7.602, "c": 18.312}, "sites": [["Ca", "3a", 0, 0, 0], ["Ca", "3b", 0, 0, 0.5], ["La", "9d", 0.5, 0, 0.5], ["Sb", "9e", 0.5, 0, 0], ["O", "6c", 0, 0, 0.1214], ["O", "18h", 0.1328, 0.8672, 0.6814], ["O", "18h", 0.1532, 0.8468, 0.4393]], "relaxed_in": "r²SCAN", "starting_structure": "a guess, made by putting other elements into another crystal's structure, and relaxing or resizing it with learned potentials"}, "values": {"gap_slope_with_pressure_meV_per_GPa": null, "gap_slope_with_log_volume_eV": null, "least_direct_gap_slope_with_log_volume_eV": -5.89, "hydrostatic_bulk_modulus_GPa": 153}, "ground_state": {"method": "r²SCAN", "program": "dft", "energy_above_hull_meV_per_atom": 0, "band_gap_eV": 3.37, "band_gap_with_spin_orbit_eV": 3.31, "magnetic_order": "none"}, "notes_on_the_results": {"notes": ["With 2% less and more volume (steps of 0.02 in ln V), and the shape and atoms relaxed, the pressure changes by +3.20 and −2.93 GPa, which is a bulk modulus of 153 GPa. Each 1% of volume changes a by 0.31% and c by 0.38%.", "The r²SCAN gap changes by +119 meV when squeezed and by −136 meV when stretched. Those make no single slope, as the top of the valence bands moves to another k-point when stretched. The squeezed side alone gives a dE/d ln V of −5.93 eV and the stretched side −6.81, and neither counts as a result.", "The least direct gap changes by +119 meV when squeezed and by −117 meV when stretched, so its dE/d ln V is −5.89 eV and its dE/dP is 38.5 meV per GPa."]}, "run_times": {"this_property": ["r²SCAN relaxation in a fixed cell, 5 runs (22 atoms, 5×5×5 k-mesh): from 12 s (2 steps) to 19 s (4 steps) on 16 vCPUs (AMD EPYC), summing to 74 s.", "r²SCAN single point with band energies, 3 runs (22 atoms, 3×3×3 k-mesh): from 11 s (bands at 13 k-points) to 15 s (bands at 14 k-points) on 4 vCPUs (AMD EPYC), summing to 37 s.", "Together these used 22 vCPU-minutes."]}}